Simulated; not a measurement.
{"formula": "La2CuFeO6", "space_group": "C2/m", "property": "effective masses", "method": {"name": "r²SCAN+U without spin–orbit coupling or phonons, as the bare bands' conductivity masses, averaged over each edge's carriers at 300 K", "program": "The DFT code and BoltzTraP2 26.3.1", "known_error": "We have no test on magnets, whose masses depend strongly on the functional and the U."}, "notes": ["A carrier's mass is the harmonic mean over directions.", "The distance to the next band is the least at one k-point, among the states within 0.1 eV of the edge.", "A density-of-states mass is that of one band with both spins which would hold as many carriers.", "The moments are held in their order, which a real crystal may have lost at 300 K. Another order, even of nearly the same energy, can halve or double a heavy mass.", "These masses can depend strongly on the U, and with the same U two codes differed by a quarter in one of our tests. Real carriers in such a crystal may hop as small polarons, which are left out.", "Coordinates of k are in the reciprocal axes of the conventional cell.", "The remaining notes are on the crystal's structure and ground state.", "r²SCAN+U can choose the wrong magnetic order, or give one to a crystal that really has none."], "caution": "Some of these results are doubtful; see the notes after them.", "values": {"electron_mass_mₑ": 1.2, "electron_masses_by_direction_mₑ": {"along b": 0.91, "along c": 1.1, "normal to the bc plane": 2.4}, "electron_density_of_states_mass_mₑ": 1.2, "effective_density_of_conduction_states_at_300_K_per_cm3": 3.4e+19, "conduction_bottom_at": "near k = (0.86, 0, 0)", "distance_to_the_next_conduction_band_of_its_spin_eV": 1.29, "distance_to_the_conduction_bottom_of_the_other_spin_eV": 1.74, "hole_mass_mₑ": 0.51, "hole_masses_by_direction_mₑ": {"at 3° from c": 0.32, "along b": 0.38, "at 3° from the normal to the bc plane": 8.7}, "hole_density_of_states_mass_mₑ": 0.76, "effective_density_of_valence_states_at_300_K_per_cm3": 1.7e+19, "valence_top_at": "zone-boundary point k = (1, 0, −0.5)", "distance_to_the_next_valence_band_of_its_spin_eV": 0.03, "distance_to_the_valence_top_of_the_other_spin_eV": 0.33}, "structure": {"cell": {"a": 9.537, "b": 5.476, "c": 5.555, "beta": 125.58}, "sites": [["La", "4i", 0.2506, 0, 0.7562], ["Cu", "2a", 0, 0, 0], ["Fe", "2d", 0, 0.5, 0.5], ["O", "4i", 0.251, 0, 0.3234], ["O", "8j", 0.0394, 0.2506, 0.7882]], "relaxed_in": "r²SCAN+U (U = 2.5 eV on Fe)", "starting_structure": "a calculated one from the Alexandria database"}, "ground_state": {"method": "r²SCAN+U", "program": "dft", "energy_above_hull_meV_per_atom": 0, "magnetic_order": "ferrimagnetic"}, "notes_on_the_results": {"notes": ["HSE06 puts the conduction bottom at zone-boundary point k = (1, 0, 0), so the electrons' masses may differ from these.", "The gap of these bands, 0.52 eV, is well under HSE06's, 1.31, but HSE06 can overstate the gaps of such compounds, so either may be the nearer.", "The real crystal may be a metal, without these band edges.", "The remaining notes are on the crystal's structure and ground state.", "The crystal has moments on Cu, which has no U, and in our tests on such compounds the gap in r²SCAN+U was typically a third of HSE06's."]}, "run_times": {"this_property": ["r²SCAN+U single point with band energies, 6 runs (10 atoms, 7×7×7 k-mesh, spin-polarised): from 11 s (bands at 262 k-points) to 25 s (bands at 304 k-points) on 16 vCPUs (AMD EPYC), summing to 1.8 min.", "BoltzTraP2, band interpolation and Boltzmann transport (10 atoms, 6 bands, 647 irreducible k-points): 12 s on 4 vCPUs (AMD EPYC).", "Together these used 29 vCPU-minutes."]}}